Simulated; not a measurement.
{"formula": "In5Ga6Sn", "space_group": "C2/m", "property": "relaxed structure and formation energy", "method": {"name": "r²SCAN", "program": "dft", "known_error": "On alloys and other crystals with few anions or none in our tests, it missed measured formation enthalpies by 0.05 eV per atom and volumes by 1.5% on average. Its competing phases and elements may have used any of our builds. Put on one zero, their energies agreed within 0.13 meV per atom in nine of ten, but about one magnetic run in fifty ended in another state."}, "notes": ["A learned potential took the relaxation's first steps, and DFT finished it. No distortion of lower symmetry was looked for, except any that an order of spins or orbitals brings, so the crystal may be unstable against one.", "The values with spin–orbit coupling rest on a further run, with no atom moved. All the others leave it out.", "The hull is built from a list of measured and predicted phases of these elements, in the same method. Most of those were relaxed by a learned potential and then loosely by DFT, which in a few left the potential's cell as it was.", "The states at the Fermi level are averaged over about 0.1 eV.", "A label such as In1 counts that element's sites, in the structure's order.", "The formation energy is relative to tetragonal In, α-Ga and grey Sn.", "Our list of phases has no other structure of this formula, so none was compared.", "r²SCAN puts grey tin, the reference for Sn, about 0.1 eV per atom too far below white tin, the metal (against the real difference in Mehl et al., arXiv:2010.07168). So a metal's formation energy can be about 0.1 eV too high for each Sn atom, as our fit to measured intermetallics also finds, with a wide scatter. That changes its energy above the hull only where elemental Sn is a competing phase."], "structure": {"cell": {"a": 9.584, "b": 12.911, "c": 4.983, "beta": 119.57}, "sites": [["In", "2a", 0, 0, 0], ["In", "4g", 0, 0.3335, 0], ["In", "4h", 0, 0.1675, 0.5], ["Ga", "4i", 0.2489, 0, 0.7483], ["Ga", "8j", 0.2492, 0.166, 0.2549], ["Sn", "2d", 0, 0.5, 0.5]], "relaxed_in": "r²SCAN", "before_relaxation": {"source": "a calculated one from the Alexandria database", "space_group": "C2/m", "cell": {"a": 9.609, "b": 12.776, "c": 5.2, "beta": 119.1}, "sites": [["In", "2a", 0, 0, 0], ["In", "4g", 0, 0.3352, 0], ["In", "4h", 0, 0.167, 0.5], ["Ga", "4i", 0.2481, 0, 0.7541], ["Ga", "8j", 0.2485, 0.1666, 0.2472], ["Sn", "2d", 0, 0.5, 0.5]]}}, "values": {"formation_energy_eV_per_atom": 0.122, "energy_above_hull_meV_per_atom": 122, "cohesive_energy_eV_per_atom": 2.57, "band_gap_eV": 0.0, "states_at_fermi_level_per_eV_per_atom": 0.39, "unenhanced_sommerfeld_coefficient_mJ_per_K2_per_mol_of_atoms": 0.92, "density_g_per_cm3": 6.88, "volume_Å3_per_atom": 22.34, "magnetic_order": "none", "formation_energy_with_spin_orbit_eV_per_atom": 0.122, "band_gap_with_spin_orbit_eV": 0.0, "states_at_fermi_level_with_spin_orbit_per_eV_per_atom": 0.39, "dimensions_of_bonding": 3, "is_polar": false, "nearest_neighbours_Å": {"Ga–Sn": 2.99, "In–Ga": 2.99}, "neighbours": {"In1": "8 Ga (4 at 2.99, 2 at 3.20 and 2 at 3.29 Å) and 4 In at 3.30 Å [cuboctahedron]", "In2": "8 Ga (4 at 3.00, 2 at 3.23 and 2 at 3.28 Å), 2 In at 3.29 Å and 2 Sn at 3.29 Å [cuboctahedron]", "In3": "8 Ga (4 at 3.00, 2 at 3.17 and 2 at 3.31 Å) and 4 In (2 at 3.29 and 2 at 3.30 Å) [cuboctahedron]", "Ga1": "6 In (4 at 3.00, 1 at 3.20 and 1 at 3.29 Å), 2 Sn at 3.20 and 3.31 Å and 4 Ga (2 at 3.26 and 2 at 3.31 Å) [cuboctahedron]", "Ga2": "7 In at 2.99 to 3.31 Å, 1 Sn at 2.99 Å and 4 Ga (2 at 3.26, 1 at 3.31 and 1 at 3.35 Å) [cuboctahedron]", "Sn": "8 Ga (4 at 2.99, 2 at 3.20 and 2 at 3.31 Å) and 4 In at 3.29 Å [cuboctahedron]"}, "lowest_mixture_of_other_formulas": [{"formula": "Ga", "share_of_atoms": 0.5}, {"formula": "In", "share_of_atoms": 0.417}, {"formula": "Sn", "share_of_atoms": 0.083}], "energy_above_that_mixture_meV_per_atom": 122}, "notes_on_the_results": {"notes": ["No moments survive from a start with parallel spins."]}, "run_times": {"relaxation_and_ground_state": ["The learned potential PET-MAD, first guess at the structure, which DFT may not use (12 atoms): 12 s on 4 vCPUs (AMD EPYC).", "r²SCAN single point, 2 runs (12 atoms): 13 s (135 k-points, light settings) and 18 s (45 k-points, spin-polarised) on 4 vCPUs (AMD EPYC).", "r²SCAN single point (12 atoms, 135 k-points, spin-polarised, light settings): 10 s on 16 vCPUs (AMD EPYC).", "r²SCAN relaxation, 2 runs (12 atoms): 35 s (360 k-points, 8 steps) and 38 s (160 k-points, 15 steps) on 16 vCPUs (AMD EPYC).", "r²SCAN single point with band energies (12 atoms, 168 k-points, bands at 261 k-points): 27 s on 16 vCPUs (AMD EPYC).", "r²SCAN single point with density of states (12 atoms, 90 k-points, 720-point k-mesh for the density of states): 16 s on 16 vCPUs (AMD EPYC).", "r²SCAN+SOC single point with density of states (12 atoms, 90 k-points, 720-point k-mesh for the density of states): 47 s on 16 vCPUs (AMD EPYC).", "Together these used 49 vCPU-minutes."]}}